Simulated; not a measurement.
{"formula": "GeSi", "space_group": "F-43m", "property": "a dopant's or impurity's charge states, levels and formation energy", "of": {"defect": "Li on Si's site"}, "series": ["Guests on Si's site in GeSi (F-43m)", "Li on Si's site in different crystals"], "results": {"r²SCAN": {"method": {"name": "r²SCAN supercell at one k-point, searched from several starting structures in PBEsol, corrected for its size, and set against HSE06's band edges, with the energies of the states that are stable or nearly so from a larger supercell of 128 atoms at four k-points", "program": "VASP 6.6.1 for the supercells and the alignment of the band edges, and our DFT code for the host's permittivities, gap in HSE06 and competing phases, with our own scripts for the search, the relaxations and the size correction", "known_error": "As it's run here, against 16 measured levels of s and p elements on a site (12 in Si or Ge), this method was 0.09 eV off on average, or 7% of the gap (34% at worst), where guessing mid-gap is 31% off. That passed our mark. It gave no value for 2 more. The tests of the method as it's run here weren't blind: the calculation, and our rules for which values count, were refined after results on those cases had been seen, though nothing was fitted to them. Formation energies were checked only for 8 interstitial 3d metals in Si, and were 0.43 eV (16%) from measured ones on average, and mostly too low.", "formation_energies": "They are VASP's, all shifted by under 0.01 eV, which is our DFT code's difference from it on single points at a charge of −1, each with its own elements. That is because VASP's PAW files here are lighter."}, "values": {"host_band_gap_in_HSE06_eV": 1.09, "stable_charges": [0, -1, -2], "further_charges_may_be_stable": true, "transition_levels": [{"charges": "0/-1", "above_valence_band_eV": null, "below_conduction_band_eV": null}, {"charges": "-1/-2", "above_valence_band_eV": null, "below_conduction_band_eV": null}], "formation_energy_with_fermi_level_at_valence_band_top_eV": {"0": 3.01, "-1": null, "-2": 3.98, "-3": 5.09}, "formation_energy_with_fermi_level_in_mid_gap_eV": null, "growth_for_these_energies": {"favours_the_defect": "most", "chemical_potentials_from_elements_at_0_K_eV": {"Li": -0.6, "Si": 0.0}, "in_equilibrium_with": ["the phases into which the crystal would decompose, in its place", "elemental Ge", "elemental Si", "solid LiGe from the Materials Project"]}, "unpaired_electrons": {"0": 1, "-1": null, "-2": 1}}, "bader_charges": {"method": "Bader's partition of r²SCAN's density in our DFT code, on VASP's structures and spins, in units of e. They are usually much smaller than formal charges.", "by_the_cell's_charge": {"0": {"guest": 0.84, "atom_that_it_replaces": 0.34, "nearest_neighbours": [{"element": "Ge", "count": 4, "mean_charge": -0.48, "in_the_perfect_crystal": -0.34}]}, "−1": {"guest": 0.82, "atom_that_it_replaces": 0.34, "nearest_neighbours": [{"element": "Ge", "count": 4, "mean_charge": -0.47, "in_the_perfect_crystal": -0.34}]}, "−2": {"guest": 0.81, "atom_that_it_replaces": 0.34, "nearest_neighbours": [{"element": "Ge", "count": 4, "mean_charge": -0.46, "in_the_perfect_crystal": -0.34}]}}}, "second_code": {"method": "Our DFT code repeated the stable states in r²SCAN as single points on VASP's structures and spins, with its own PAW files and its own energies of the elements. It then searched each for a lower electronic state, with the spin free and the atoms held. The structures, the band edges, any change in a larger supercell and any hydrogen-like estimate are taken from the first calculation, so those aren't checked.", "search_by_charge": {"0": "It found no state more than 0.05 eV lower.", "−1": "It found no state more than 0.05 eV lower.", "−2": "It found no state more than 0.05 eV lower."}}}, "HSE06": {"method": {"name": "HSE06 supercell at one k-point, with the atoms relaxed from where r²SCAN left them after a search in PBEsol, and also from where the other hybrid did, and corrected for its size, with r²SCAN's changes of energy in a larger supercell of 128 atoms at four k-points", "program": "Our DFT code, after the semilocal runs in VASP 6.6.1, with our own scripts for the search, the relaxations and the size correction", "known_error": "As it's run here, against 18 measured levels of s and p elements on a site (13 in Si or Ge), this method was 0.08 eV off on average, or 9% of the gap (36% at worst), and mostly too high, where guessing mid-gap is 32% off. That passed our mark. The tests of the method as it's run here weren't blind: the calculation, and our rules for which values count, were refined after results on those cases had been seen, though nothing was fitted to them."}, "values": {"host_band_gap_eV": 1.09, "stable_charges": [1, 0, -1, -2, -3], "transition_levels": [{"charges": "+1/0", "above_valence_band_eV": 0.05, "below_conduction_band_eV": 1.04, "doubt": "One of its states may have a widely spread carrier, so it is less sure"}, {"charges": "0/-1", "above_valence_band_eV": 0.35, "below_conduction_band_eV": 0.74, "doubt": "Its hole may be widely spread, which in so small a cell makes it too deep"}, {"charges": "-1/-2", "above_valence_band_eV": 0.68, "below_conduction_band_eV": 0.42}, {"charges": "-2/-3", "above_valence_band_eV": 1.02, "below_conduction_band_eV": 0.08}], "capture_of_a_carrier": {"check_of_the_relaxation_energy": {"method": "r²SCAN in VASP, on its own structures, corrected for each cell's size", "in_the_first_supercell_at_one_k_point_eV": 0.11, "in_128_atoms_with_four_k_points_eV": 0.04, "note": "With those four the defect's level is a partly filled band, which can hide a real Jahn–Teller distortion, so that cell's value may itself be too low."}, "doubt": "In r²SCAN a larger supercell with four k-points makes the relaxation energy 64% lower. With those four the defect's level is a partly filled band, which can hide a real Jahn–Teller distortion, so that cell's value may itself be too low. Neither cell's value is known to be right. This capture's own is the first cell's, so it and the distance, Huang–Rhys factor, barrier and emission that go with it can't be trusted. The zero-phonon line doesn't depend on it.", "charge_before": -2, "captures": "hole", "zero_phonon_line_eV": 0.68, "relaxation_energy_eV": 0.15, "mean_phonon_energy_meV": 32, "huang_rhys_factor": null, "classical_barrier_to_nonradiative_capture_eV": null, "emission_peak_if_radiative_eV": null, "emission_width_at_300_K_eV": null}}}, "DD-RSH-CAM": {"method": {"name": "DD-RSH-CAM supercell at one k-point, with the atoms relaxed from where r²SCAN left them after a search in PBEsol, and also from where the other hybrid did, and corrected for its size, with r²SCAN's changes of energy in a larger supercell of 128 atoms at four k-points", "program": "Our DFT code, after the semilocal runs in VASP 6.6.1, with our own scripts for the search, the relaxations and the size correction", "known_error": "As it's run here, against 16 measured levels of s and p elements on a site (13 in Si or Ge), this method was 0.10 eV off on average, or 10% of the gap (42% at worst), and mostly too high, where guessing mid-gap is 31% off. That passed our mark. It gave no value for 2 more. The tests of the method as it's run here weren't blind: the calculation, and our rules for which values count, were refined after results on those cases had been seen, though nothing was fitted to them."}, "values": {"host_band_gap_eV": 1.01, "stable_charges": [1, 0, -1, -2], "further_charges_may_be_stable": true, "transition_levels": [{"charges": "+1/0", "above_valence_band_eV": 0.07, "below_conduction_band_eV": 0.94}, {"charges": "0/-1", "above_valence_band_eV": 0.38, "below_conduction_band_eV": 0.63}, {"charges": "-1/-2", "above_valence_band_eV": 0.65, "below_conduction_band_eV": 0.36}]}}}, "formation_energy_from_the_elements_in_mid_gap": {"about": "The guest comes from its element at 0 K, and any atom that it replaces returns to its own, so no compound limits their chemical potentials. The Fermi level is in the middle of HSE06's gap, and each method has its own lowest charge there. The elements have r²SCAN's structures and magnetic orders in each method, but for weak moments and moves worth under 0.05 eV, and any change that r²SCAN found in a larger supercell is added in each. Unless it's noted otherwise, the r²SCAN and rev-vdW-DF2 values are VASP's, shifted by our DFT code's difference from it on single points in r²SCAN. The HSE06 value comes from the same code and supercells as its levels, with no dispersion forces. The rev-vdW-DF2 value comes from single points in VASP on r²SCAN's structures and spins, at each charge within 0.5 eV of the lowest in r²SCAN. HSE06's and rev-vdW-DF2's formation energies haven't been checked against measurements.", "r²SCAN": {"no_value": "It isn't settled in this method."}, "HSE06": {"program": "our DFT code", "charge": -1, "energy_eV": 2.35, "by_charge_with_fermi_level_at_valence_band_top_eV": {"+1": 2.5, "0": 2.55, "−1": 2.9, "−2": 3.57, "−3": 4.59}}, "rev-vdW-DF2": {"no_value": "It isn't settled in this method."}}, "explaining_quantities": {"about": "These are for the first supercell, and the charges that came out stable, except those whose energy is only an estimate. Each functional relaxes from the last one's structure, and stops once it's predicted to gain under 8 meV more (16 in r²SCAN, after its first step), so distances may be a few hundredths of an Å off its own minimum, or still the last one's. One k-point can split bonds that should be equal, by as much as 6% for a soft centre in a narrow gap, and so a splitting of that size doesn't show a real distortion. A guest's move off its site may be false too. Orbitals are Kohn–Sham ones at the supercell's one k-point, which misses the band edges, and count from that functional's own valence-band top with no correction for the cell's charge, so they aren't transition levels. The nearest atoms needn't all be bonded.", "host_band_edges_on_r²SCAN's_structure_with_the_mean_potentials_aligned": {"r²SCAN": {"valence_band_top_eV": 0.0, "conduction_band_bottom_eV": 0.78}, "HSE06": {"valence_band_top_eV": -0.21, "conduction_band_bottom_eV": 0.89}}, "host_static_permittivity_in_r²SCAN_principal_values": [13.0, 13.0, 13.0], "r²SCAN": {"moments_and_shares": "within VASP's atomic spheres", "nearest_atoms_of_the_replaced_atom_Å": {"Ge": [2.4, 2.4, 2.41, 2.4]}, "by_charge": {"0": {"nearest_atoms_Å": {"Ge": [2.43, 2.43, 2.51, 2.51]}, "guest_off_its_site_Å": 0.4, "largest_move_of_a_host_atom_Å": 0.33, "the_cell's_moment_μB": 1, "moment_on_the_guest_μB": 0.05, "highest_filled_orbital": {"eV": -0.04, "percent_on_the_guest": 6}, "lowest_empty_orbital": {"eV": 0.28, "percent_on_the_guest": 7}}, "-1": {"is_settled": false, "nearest_atoms_Å": {"Ge": [2.32, 2.34, 2.44, 2.45]}, "guest_off_its_site_Å": 0.26, "largest_move_of_a_host_atom_Å": 0.26, "the_cell's_moment_μB": 0, "highest_filled_orbital": {"eV": 0.08, "percent_on_the_guest": 8}, "lowest_empty_orbital": {"eV": 0.48, "percent_on_the_guest": 5}}, "-2": {"nearest_atoms_Å": {"Ge": [2.32, 2.35, 2.35, 2.35]}, "guest_off_its_site_Å": 0.26, "largest_move_of_a_host_atom_Å": 0.27, "the_cell's_moment_μB": 1, "moment_on_the_guest_μB": 0.05, "highest_filled_orbital": {"eV": 0.26, "percent_on_the_guest": 5}, "lowest_empty_orbital": {"eV": 0.63, "percent_on_the_guest": 6}}}}, "HSE06": {"moments_and_shares": "Hirshfeld's and Voronoi's, in our DFT code", "nearest_atoms_of_the_replaced_atom_Å": {"Ge": [2.4, 2.4, 2.41, 2.4]}, "by_charge": {"+1": {"nearest_atoms_Å": {"Ge": [2.43, 2.56, 2.57, 2.92]}, "guest_off_its_site_Å": 0.89, "largest_move_of_a_host_atom_Å": 0.42, "the_cell's_moment_μB": 0, "highest_filled_orbital": {"eV": -0.48, "percent_on_the_guest": 3}, "lowest_empty_orbital": {"eV": 0.53, "percent_on_the_guest": 9}}, "0": {"nearest_atoms_Å": {"Ge": [2.42, 2.43, 2.53, 2.53]}, "guest_off_its_site_Å": 0.37, "largest_move_of_a_host_atom_Å": 0.34, "the_cell's_moment_μB": 1, "moment_on_the_guest_μB": 0.08, "highest_filled_orbital": {"eV": -0.06, "percent_on_the_guest": 12}, "lowest_empty_orbital": {"eV": 0.57, "percent_on_the_guest": 12}}, "-1": {"nearest_atoms_Å": {"Ge": [2.33, 2.35, 2.48, 2.48]}, "guest_off_its_site_Å": 0.23, "largest_move_of_a_host_atom_Å": 0.22, "the_cell's_moment_μB": 0, "highest_filled_orbital": {"eV": -0.01, "percent_on_the_guest": 10}, "lowest_empty_orbital": {"percent_on_the_guest": 11}}, "-2": {"nearest_atoms_Å": {"Ge": [2.32, 2.34, 2.36, 2.36]}, "guest_off_its_site_Å": 0.24, "largest_move_of_a_host_atom_Å": 0.25, "the_cell's_moment_μB": 1, "moment_on_the_guest_μB": 0.06, "highest_filled_orbital": {"eV": 0.19, "percent_on_the_guest": 8}, "lowest_empty_orbital": {"eV": 0.91, "percent_on_the_guest": 11}}, "-3": {"nearest_atoms_Å": {"Ge": [2.26, 2.26, 2.32, 2.33]}, "guest_off_its_site_Å": 0.25, "largest_move_of_a_host_atom_Å": 0.27, "the_cell's_moment_μB": 0, "highest_filled_orbital": {"eV": 0.33, "percent_on_the_guest": 10}, "lowest_empty_orbital": {"eV": 1.62, "percent_on_the_guest": 1}}}}, "DD-RSH-CAM": {"moments_and_shares": "Hirshfeld's and Voronoi's, in our DFT code", "nearest_atoms_of_the_replaced_atom_Å": {"Ge": [2.4, 2.4, 2.41, 2.4]}, "by_charge": {"+1": {"nearest_atoms_Å": {"Ge": [2.43, 2.54, 2.56, 2.9]}, "guest_off_its_site_Å": 0.91, "largest_move_of_a_host_atom_Å": 0.42, "the_cell's_moment_μB": 0, "highest_filled_orbital": {"eV": -0.47, "percent_on_the_guest": 3}, "lowest_empty_orbital": {"eV": 0.51, "percent_on_the_guest": 9}}, "0": {"nearest_atoms_Å": {"Ge": [2.42, 2.43, 2.52, 2.52]}, "guest_off_its_site_Å": 0.39, "largest_move_of_a_host_atom_Å": 0.33, "the_cell's_moment_μB": 1, "moment_on_the_guest_μB": 0.08, "highest_filled_orbital": {"eV": -0.06, "percent_on_the_guest": 12}, "lowest_empty_orbital": {"eV": 0.55, "percent_on_the_guest": 12}}, "-1": {"nearest_atoms_Å": {"Ge": [2.31, 2.33, 2.45, 2.45]}, "guest_off_its_site_Å": 0.26, "largest_move_of_a_host_atom_Å": 0.26, "the_cell's_moment_μB": 0, "highest_filled_orbital": {"eV": 0.03, "percent_on_the_guest": 13}, "lowest_empty_orbital": {"eV": 0.77, "percent_on_the_guest": 10}}, "-2": {"nearest_atoms_Å": {"Ge": [2.31, 2.34, 2.36, 2.36]}, "guest_off_its_site_Å": 0.26, "largest_move_of_a_host_atom_Å": 0.27, "the_cell's_moment_μB": 1, "moment_on_the_guest_μB": 0.06, "highest_filled_orbital": {"eV": 0.21, "percent_on_the_guest": 8}, "lowest_empty_orbital": {"eV": 0.91, "percent_on_the_guest": 11}}}}}, "structure": {"host": {"relaxed_in": "r²SCAN", "relaxed_by": "our DFT code", "cell": {"a": 5.547}, "sites": [["Ge", "4a", 0, 0, 0], ["Si", "4c", 0.25, 0.25, 0.25]], "starting_structure": "a calculated one from the Materials Project"}, "defect_in_r²SCAN": {"supercell_vectors_Å": [[-8.32, 0.0, 8.32], [0.0, 8.32, 8.32], [-8.32, 8.32, 0.0]], "the_16_nearest_atoms_from_the_guest_by_charge_Å": {"0": [["Ge", 1.24, -1.66, 1.26], ["Ge", -1.24, -1.69, -1.23], ["Ge", 1.58, 1.19, -1.54], ["Ge", -1.55, 1.18, 1.59], ["Si", 0.0, 2.41, -2.79], ["Si", -2.81, 2.41, 0.02], ["Si", 2.84, 2.4, 0.05], ["Si", 0.03, 2.4, 2.85], ["Si", -2.71, -0.47, -2.7], ["Si", 2.73, -0.47, 2.74], ["Si", 2.81, -0.42, -2.76], ["Si", -2.77, -0.43, 2.82], ["Si", 0.01, -3.13, -2.69], ["Si", -2.7, -3.13, 0.03], ["Si", 2.73, -3.12, 0.04], ["Si", 0.03, -3.12, 2.74]], "-1, not settled": [["Ge", -1.23, -1.55, -1.22], ["Ge", 1.24, -1.52, 1.26], ["Ge", 1.51, 1.27, -1.44], ["Ge", -1.45, 1.26, 1.51], ["Si", 0.03, 2.54, -2.78], ["Si", -2.79, 2.54, 0.04], ["Si", 2.83, 2.54, 0.03], ["Si", 0.01, 2.54, 2.85], ["Si", -2.7, -0.35, -2.69], ["Si", 2.73, -0.34, 2.75], ["Si", 2.78, -0.27, -2.72], ["Si", -2.74, -0.27, 2.79], ["Si", -0.01, -3.0, -2.69], ["Si", -2.7, -3.0, 0.0], ["Si", 2.73, -2.99, 0.06], ["Si", 0.05, -2.99, 2.75]], "-2": [["Ge", -1.21, -1.57, -1.2], ["Ge", 1.26, -1.53, 1.26], ["Ge", 1.49, 1.19, -1.38], ["Ge", -1.39, 1.18, 1.49], ["Si", 0.08, 2.52, -2.74], ["Si", -2.75, 2.53, 0.08], ["Si", -2.68, -0.35, -2.67], ["Si", 0.01, 2.53, 2.84], ["Si", 2.84, 2.53, 0.02], ["Si", 2.75, -0.34, 2.75], ["Si", 2.82, -0.25, -2.72], ["Si", -2.73, -0.25, 2.82], ["Si", 0.01, -3.0, -2.69], ["Si", -2.69, -3.0, 0.01], ["Si", 2.76, -2.99, 0.07], ["Si", 0.07, -2.99, 2.76]]}}}, "notes": {"on all the methods": ["Charges from +1 to −3 were calculated, in a supercell of 54 atoms whose images lie 11.8 Å apart. There, at one mean-value k-point, away from Γ, VASP relaxed 56 defect structures with PBEsol, and then, with r²SCAN, the best at each charge that the defect held. A relaxation stops, often at its first step in the second functional, once it is predicted to gain under 4 meV more in the first or 8 meV in the second (16 after its first step), and that gain is counted. One that runs out of steps may have up to 50 meV left. The size correction (after Kumagai and Oba) uses a static permittivity of 13.0. Of the structures in PBEsol, 36 began from random distortions, at charges of +1, 0, −1, −2 and −3. Where PBEsol left other forms near the best there, the lowest few were relaxed in r²SCAN too. Next, two in PBEsol began from the best structure of a nearby charge. Of the forms from PBEsol, the best with the guest on its site was also relaxed in r²SCAN, however high it lay, at +1. That stage found no clearly lower state that is counted. Since the first supercell's size can decide between close structures, five more of them, at charges of +1 and 0, were relaxed in r²SCAN in a larger one too. No clearly lower state came of that.", "Only the nearest neighbours are listed, so longer bonds may be left out.", "Every value leaves out spin–orbit coupling, which in r²SCAN narrows the host's gap by 0.06 eV (7%).", "The host was relaxed with its symmetry kept. On a coarser k-mesh that both codes took, VASP's gap with the supercell's PAW files differs from our DFT code's in HSE06 by +0.009 eV (+0.9%), and in DD-RSH-CAM by +0.058 eV (+5.8%). The conduction-band bottom is set by our DFT code's gap, so depths below it from VASP's cells would change by as much against VASP's own.", "DD-RSH-CAM's share of exact exchange comes from the electronic permittivity in r²SCAN, and wasn't made self-consistent. Fitted to the screening in the random-phase approximation on r²SCAN's bands, its inverse range is 1.22 Å⁻¹.", "The search can still miss a lower structure. In 91 settled defects of a random sample, twelve further random starting structures at each charge that they held lowered the least energy at some Fermi level by over 0.1 eV in 11, in r²SCAN's first supercell. The median of those falls was 0.4 eV (17% of the gap), and the largest 1.9 eV. Counting unstable charges too, 27 of 424 states fell by over 0.1 eV. This record's values include no such further random structures.", "To scale any error here, 0.1 eV is 9.1% of this crystal's gap in HSE06. The tests and other runs of ours that the methods' notes cite mostly used earlier builds of the programs."], "on r²SCAN": ["Aligned by the mean electrostatic potential, HSE06's valence-band top lies 0.21 eV below r²SCAN's, and its conduction-band bottom 0.11 eV above r²SCAN's, whose gap is 0.78 eV with the supercell's settings. Unless it is said below, a deep level stays put while those edges move, so its depth changes by that edge's shift.", "With r²SCAN, VASP also relaxed the states that are stable or nearly so in a larger supercell, of 128 atoms whose images lie 15.7 Å apart, and corrected them likewise. That changed their energies by +0.36 eV at +1, +0.34 eV at 0, +0.30 eV at −1, +0.15 eV at −2 and 0.00 eV at −3. In that cell they and the perfect crystal were last relaxed with four k-points in place of one, which by itself changed their energies by up to 0.10 eV, except that a state with a trapped or a widely spread carrier kept one, and takes that change from a state without it. The results include those changes, while the structures and the relaxation that follows a capture are the first cell's. Any other charge takes the change of the nearest one that was repeated. Counting from the valence-band top, the first cell alone gave (0/−1) at 0.27 eV; (−1/−2) at 0.88 eV. Not all of that is settled. A still larger cell might move (−1/−2) and the formation energy by up to as much again, either way.", "No positive state was found to be stable in the gap (though the crossing (+1/0) lies only 0.13 eV inside the valence band). At a charge of 0 the hole has a wide orbital made of the band's own states, so that hole's energy is counted from the valence-band top, and moves with it from r²SCAN to HSE06. It isn't clear whether one of its orbitals shifts with a band edge from r²SCAN to HSE06, which leaves its level (−1/−2) unsettled.", "At a charge of −2, with one unpaired electron and 46% of the atoms' spin on two Ge, it has 4 Ge at 2.32 to 2.35 Å, where Si had 4 Ge at 2.40 Å, and lies 0.3 Å off the site. At a charge of −1, it has 4 Ge at 2.32 to 2.45 Å, where Si had 4 Ge at 2.40 Å, and lies 0.3 Å off the site. At a charge of 0, with one unpaired electron and 64% of the atoms' spin on four Ge and one Li, it has 4 Ge at 2.43 to 2.51 Å, where Si had 4 Ge at 2.40 Å, and lies 0.4 Å off the site.", "At a charge of +1 it or the atoms near it can rearrange, but the best such structure that was found misses being stable by 0.13 eV where it comes nearest: it has 4 Ge at 2.44 to 2.91 Å, where Si had 4 Ge at 2.40 Å, and lies 0.9 Å off the site.", "These energies put the crystal 14 meV per atom above its competing phases of other formulas, which is within the functional's error, so it is taken as level with them, which narrows the chemical potentials' range or fixes them.", "At a charge of −2 the defect can capture a hole from the valence-band top, which frees 0.73 eV. Its luminescence isn't settled, since its level (−1/−2) turns on whether one of its orbitals moves with a band edge, which is in doubt, so these numbers are only for information. The atoms then move, by 1.4 amu^½ Å in mass-weighted distance, and give 0.11 eV to phonons, so the emission peaks at 0.62 eV. By the forces that set off that motion, the phonons' mean energy is 39 meV, and so the Huang–Rhys factor is 2.8. That makes the band 0.16 eV wide at half its height in the cold, and 0.19 eV at 300 K. The two states' parabolas cross 0.87 eV up, which is the classical barrier to capture without light. Any error in HSE06's gap passes into these energies.", "The spin isn't settled, since in the first supercell, with two unpaired electrons the charge of −1 lies only about 0.08 eV higher than with none.", "The closed shell at a charge of −3 didn't come out stable, but may be, since in r²SCAN the size correction and the valence-band top's move to HSE06's come to over two thirds of its level's height.", "These numbers aren't settled, and are only for information. With the Fermi level at the valence-band top, the formation energy came out at 3.14 eV at a charge of +1 and 3.25 eV at −1. Counted from the valence-band top, the runs put the level (0/−1) at 0.24 eV and the level (−1/−2) at 0.73 eV. In mid-gap the formation energy came out at 2.70 eV.", "The size correction reaches 1.6 eV in the first supercell, so the energy at a charge of −3 is less sure.", "The chemical potentials rest on energies at 0 K in r²SCAN, by our DFT code, of the elements, the host and any competing phases, each relaxed within its symmetry and searched for lower magnetic states in small cells. Those phases were picked from lists of known and predicted crystals by earlier calculations and learned potentials' estimates, so one may have been missed. Unmeasured cells that seem to be only the host with a little of the guest weren't counted.", "This Li has no valence electron left to give once the defect's charge is −3, so at −1 the further holes are on the host's atoms."], "on HSE06": ["Our DFT code then relaxed the perfect cell and eight of the defect's structures in HSE06, on the same lattice. The perfect cell's atoms hardly moved. The valence-band top is the perfect cell's highest level, moved by HSE06's step from its k-point to the true top, and the gap of 1.1 eV is HSE06's by our DFT code.", "A carrier is widely spread in the hybrid. In so small a cell such a hole's exchange with itself and the size correction tend to make its level too deep, and it may really be shallow.", "At each structure's end our DFT code searched for a lower electronic state, with the net spin free. The atoms were held in that search, so it can miss a state that is lower only once they have moved. At a charge of −1 the state that counts is that search's, with opposed moments and no net spin, and lies 0.04 eV below the state with no net spin from which the search began, which is part of its gain on relaxing.", "At a charge of −1 the defect was also relaxed from the structure and spin that it has in DD-RSH-CAM, which gave no clearly lower state that it holds tightly.", "With r²SCAN, VASP also relaxed the states that are stable or nearly so in a larger supercell, of 128 atoms whose images lie 15.7 Å apart, and corrected them likewise. That changed their energies by +0.36 eV at +1, +0.34 eV at 0, +0.30 eV at −1, +0.15 eV at −2 and 0.00 eV at −3. In that cell they and the perfect crystal were last relaxed with four k-points in place of one, which by itself changed their energies by up to 0.10 eV, except that a state with a trapped or a widely spread carrier kept one, and takes that change from a state without it. HSE06 wasn't run in that cell, and its energies at those charges are given the same changes. A still larger cell might move a level by up to as much again, either way. Any other charge takes the change of the nearest one that was repeated.", "As the Fermi level rises through the gap, the defect's charge goes from +1 to 0, then −1, then −2, then −3. (+1/0) lies 0.05 eV above the valence-band top and 1.04 eV below the conduction-band bottom. (0/−1) lies 0.35 eV above the valence-band top and 0.74 eV below the conduction-band bottom. (−1/−2) lies 0.68 eV above the valence-band top and 0.42 eV below the conduction-band bottom. (−2/−3) lies 1.02 eV above the valence-band top and 0.08 eV below the conduction-band bottom.", "Counting from the valence-band top, the study from r²SCAN's energies, in the same gap, has (0/−1) at 0.24 eV; (−1/−2) at 0.73 eV. Not all of that study's levels are settled.", "At a charge of −3, it has 4 Ge at 2.26 to 2.33 Å, where Si had 4 Ge at 2.40 Å, and lies 0.3 Å off the site. At a charge of −2, with one unpaired electron and 45% of the atoms' spin on two Ge, it has 4 Ge at 2.32 to 2.36 Å, where Si had 4 Ge at 2.40 Å. At a charge of −1, it has 4 Ge at 2.33 to 2.48 Å, where Si had 4 Ge at 2.40 Å. At a charge of 0, with one unpaired electron and 56% of the atoms' spin on three Ge and one Li, it has 4 Ge at 2.42 to 2.53 Å, where Si had 4 Ge at 2.40 Å, and lies 0.4 Å off the site. At a charge of +1, it has 4 Ge at 2.43 to 2.92 Å, where Si had 4 Ge at 2.40 Å, and lies 0.9 Å off the site.", "The defect's own relaxation in HSE06 gained 0.03 eV at +1, 0.02 eV at 0, 0.06 eV at −1, 0.02 eV at −2 and 0.01 eV at −3. At a charge of 0 a carrier has a wide orbital, which in so small a cell gains up to 0.11 eV too much by exchange with itself, so it may be bound that much less.", "At a charge of −2 the defect can capture a hole from the valence-band top, which frees 0.68 eV. The atoms then move, by 1.7 amu^½ Å in mass-weighted distance, and give 0.15 eV to phonons. By the forces that set off that motion, the phonons' mean energy is 32 meV. Any error in HSE06's gap passes into these energies. This hybrid's light, as it's calculated here, wasn't checked against measurement. In r²SCAN a larger supercell with four k-points makes the relaxation energy 64% lower. With those four the defect's level is a partly filled band, which can hide a real Jahn–Teller distortion, so that cell's value may itself be too low. Neither cell's value is known to be right. This capture's own is the first cell's, so it and the distance, Huang–Rhys factor, barrier and emission that go with it can't be trusted. The zero-phonon line doesn't depend on it.", "That near the conduction-band bottom, and at so high a charge, (−2/−3) may not lie in the gap at all, given the error of the correction for the cell's size.", "The level (+1/0) lies so near the valence-band top that the charge +1 may not be stable.", "This Li has no valence electron left to give once the defect's charge is −3, so at −1 and +1 the further holes are on the host's atoms."], "on DD-RSH-CAM": ["Our DFT code then relaxed the perfect cell and eight of the defect's structures in DD-RSH-CAM, on the same lattice. The perfect cell's atoms hardly moved. The valence-band top is the perfect cell's highest level, moved by DD-RSH-CAM's step from its k-point to the true top, and the gap of 1.0 eV is DD-RSH-CAM's by our DFT code. DD-RSH-CAM's share of exact exchange falls from 100% at short range to 8% at long range, which is the inverse of the crystal's electronic permittivity, and is half way between at 0.4 Å.", "At each structure's end our DFT code searched for a lower electronic state, with the net spin free. The atoms were held in that search, so it can miss a state that is lower only once they have moved. For the states that count it found none more than 0.03 eV lower.", "At a charge of −1 the defect was also relaxed from the structure and spin that it has in HSE06, which gave no clearly lower state that it holds tightly.", "With r²SCAN, VASP also relaxed the states that are stable or nearly so in a larger supercell, of 128 atoms whose images lie 15.7 Å apart, and corrected them likewise. That changed their energies by +0.36 eV at +1, +0.34 eV at 0, +0.30 eV at −1, +0.15 eV at −2 and 0.00 eV at −3. In that cell they and the perfect crystal were last relaxed with four k-points in place of one, which by itself changed their energies by up to 0.10 eV, except that a state with a trapped or a widely spread carrier kept one, and takes that change from a state without it. DD-RSH-CAM wasn't run in that cell, and its energies at those charges are given the same changes. A still larger cell might move a level by up to as much again, either way. Any other charge takes the change of the nearest one that was repeated.", "As the Fermi level rises through the gap, the defect's charge goes from +1 to 0, then −1, then −2. (+1/0) lies 0.07 eV above the valence-band top and 0.94 eV below the conduction-band bottom. (0/−1) lies 0.38 eV above the valence-band top and 0.63 eV below the conduction-band bottom. (−1/−2) lies 0.65 eV above the valence-band top and 0.36 eV below the conduction-band bottom.", "Counting from the valence-band top, the study from r²SCAN's energies, in HSE06's gap of 1.1 eV, has (0/−1) at 0.24 eV; (−1/−2) at 0.73 eV. That puts (0/−1) 0.85 eV and (−1/−2) 0.36 eV below HSE06's conduction-band bottom. Not all of that study's levels are settled.", "At a charge of −2, with one unpaired electron and 43% of the atoms' spin on two Ge, it has 4 Ge at 2.31 to 2.36 Å, where Si had 4 Ge at 2.40 Å, and lies 0.3 Å off the site. At a charge of −1, it has 4 Ge at 2.31 to 2.45 Å, where Si had 4 Ge at 2.40 Å, and lies 0.3 Å off the site. At a charge of 0, with one unpaired electron and 62% of the atoms' spin on four Ge and one Li, it has 4 Ge at 2.42 to 2.52 Å, where Si had 4 Ge at 2.40 Å, and lies 0.4 Å off the site. At a charge of +1, it has 4 Ge at 2.43 to 2.90 Å, where Si had 4 Ge at 2.40 Å, and lies 0.9 Å off the site.", "The defect's own relaxation in DD-RSH-CAM gained 0.02 eV at +1, 0.01 eV at 0, 0.01 eV at −1, 0.01 eV at −2 and 0.01 eV at −3.", "At a charge of 0 the defect can capture an electron from the conduction-band bottom, which frees 0.63 eV. The atoms then move, by 1.9 amu^½ Å in mass-weighted distance, and give 0.11 eV to phonons, so the emission peaks at 0.52 eV. By the forces that set off that motion, the phonons' mean energy is 35 meV, and so the Huang–Rhys factor is 3.1. That makes the band 0.15 eV wide at half its height in the cold, and 0.19 eV at 300 K. The two states' parabolas cross 0.61 eV up, which is the classical barrier to capture without light. Any error in DD-RSH-CAM's gap passes into these energies. Stiff modes rule the phonons' mean energy, so the Huang–Rhys factor is a lower bound. This hybrid's light, as it's calculated here, wasn't checked against measurement. This capture's relaxation rests on one k-point in the first supercell, and has no usable check on more. ", "The closed shell at a charge of −3 didn't come out stable, but may be, since in r²SCAN the size correction and the valence-band top's move to HSE06's come to over two thirds of its level's height.", "The level (+1/0) lies so near the valence-band top that the charge +1 may not be stable.", "This Li has no valence electron left to give once the defect's charge is −3, so at −1 and +1 the further holes are on the host's atoms."]}, "run_times": ["HSE06 single point, with a search for lower states, in our DFT code (54 atoms): 113 s on 8 vCPUs (AMD EPYC).", "HSE06 relaxation, with a search for lower states, in our DFT code (54 atoms): 66 s on 8 vCPUs (AMD EPYC).", "HSE06 band edges of the host in our DFT code (2 atoms): 5 s on 16 vCPUs (AMD EPYC).", "HSE06 relaxation, with a search for lower states, in our DFT code, 6 runs (54 atoms): 17 to 30 s each on one H200.", "HSE06 relaxation, with a search for lower states, in our DFT code, 2 runs (54 atoms): 12 to 27 s each on one H100.", "DD-RSH-CAM single point, with a search for lower states, in our DFT code (54 atoms): 104 s on 8 vCPUs (AMD EPYC).", "DD-RSH-CAM relaxation, with a search for lower states, in our DFT code (54 atoms): 64 s on 8 vCPUs (AMD EPYC).", "DD-RSH-CAM band edges of the host in our DFT code (2 atoms): 7 s on 16 vCPUs (AMD EPYC).", "DD-RSH-CAM relaxation, with a search for lower states, in our DFT code, 8 runs (54 atoms): 17 to 63 s each on one H200.", "HSE06 single point, with a search for lower states, in our DFT code (54 atoms): 17 s on one H200.", "DD-RSH-CAM single point, with a search for lower states, in our DFT code (54 atoms): 15 s on one H200.", "HSE06 single point of a reference in our DFT code, 2 runs (1 to 2 atoms): 7 s each on 8 vCPUs (AMD EPYC).", "r²SCAN single point, with a search for lower states, in our DFT code, 4 runs (54 atoms): 35 to 107 s each on 8 vCPUs (AMD EPYC).", "r²SCAN single point of a reference in our DFT code, 2 runs (1 to 2 atoms): 2 to 4 s each on 8 vCPUs (AMD EPYC)."]}